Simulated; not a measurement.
{"formula": "Sr3RuN3", "space_group": "Cmcm", "property": "Bader charges", "method": {"name": "r²SCAN, with Bader's analysis of the density", "program": "our DFT code", "known_error": "In our tests on over 100 crystals, our DFT code's and VASP's mean charges of an element differed by 0.01 e in the median, and by about 0.3 e at most, in perchlorates, where our DFT code's match a calculation with all the electrons."}, "notes": ["Sites are numbered by element in the order of the structure's list, and are given only where an element's atoms differ by 0.05 e or more.", "A Bader charge is not an oxidation state: in a salt it's usually smaller, and in an alloy it also counts how the atoms share the space.", "Our own script averages the atoms' charges, and gives any maximum of the density on a bond between two like atoms of a non-metal or metalloid to those atoms.", "The remaining notes are on the crystal's structure and ground state.", "r²SCAN can choose the wrong magnetic order, or give one to a crystal that really has none."], "caution": "The crystal's structure or ground state is in some doubt; see the notes after the results.", "values": {"mean_charges_e": {"Sr": 1.41, "Ru": 0.45, "N": -1.56}, "charges_of_unlike_sites_e": {"N1": -1.62, "N2": -1.53}, "mean_basin_volumes_Å3": {"Sr": 18.2, "Ru": 22.3, "N": 17.2}}, "structure": {"cell": {"a": 8.849, "b": 10.809, "c": 5.374}, "sites": [["Sr", "4c", 0, 0.1075, 0.25], ["Sr", "8g", 0.2093, 0.382, 0.25], ["Ru", "4c", 0, 0.6953, 0.25], ["N", "4c", 0, 0.8755, 0.25], ["N", "8g", 0.1939, 0.628, 0.25]], "relaxed_in": "r²SCAN", "starting_structure": "a calculated one from the Alexandria database"}, "ground_state": {"method": "r²SCAN", "program": "our DFT code", "energy_above_hull_meV_per_atom": 0, "magnetic_order": "antiferromagnetic"}, "notes_on_the_results": {"notes": ["The remaining notes are on the crystal's structure and ground state.", "Calculated moments can open a gap as narrow as this crystal's in one that is really a metal, as r²SCAN's do in TaSe₂, though a real gap may also be wider.", "The ground state leaves out spin–orbit coupling, which is strong on Ru, and can change or remove the moments, and with them the order and any gap."]}, "run_times": {"this_property": ["Our DFT code, r²SCAN single point with Bader charges (14 atoms, 180 k-points, spin-polarised): 38 s on 16 vCPUs (AMD EPYC)."]}}